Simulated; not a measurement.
{"formula": "NaCu2H3S2O10", "space_group": "C2/m", "property": "altermagnetism and spin splitting", "method": {"name": "r²SCAN+U (U = 3 eV on Cu)", "program": "dft", "known_error": "Its classing of a given order agreed with a second analysis for all 137 antiferromagnets in our tests, and r²SCAN overstated the largest splitting by 40% in the one metal that we set against photoemission (Yang et al., arXiv:2405.12575)."}, "notes": ["These values belong to the calculated collinear order, which may well not be the real one, and another order would have others.", "The remaining notes are on the crystal's structure and ground state.", "In our tests on ten oxides and oxychlorides of divalent Cu, the gap in r²SCAN with a U missed measured ones by 0.4 eV on average, and was from 1.0 too narrow to 0.4 too wide.", "r²SCAN+U can choose the wrong magnetic order, or give one to a crystal that really has none."], "caution": "Some of these results are doubtful; see the notes after them.", "structure": {"cell": {"a": 8.792, "b": 6.161, "c": 7.52, "beta": 119.1}, "sites": [["Na", "2a", 0, 0, 0], ["Cu", "4f", 0.25, 0.25, 0.5], ["H", "2c", 0, 0, 0.5], ["H", "4i", 0.2065, 0, 0.7234], ["S", "4i", 0.4095, 0, 0.1969], ["O", "4i", 0.1556, 0, 0.5741], ["O", "4i", 0.2858, 0, 0.9803], ["O", "4i", 0.3123, 0, 0.3121], ["O", "8j", 0.0217, 0.3016, 0.2503]], "relaxed_in": "r²SCAN+U (U = 3 eV on Cu)", "starting_structure": "a calculated one from the Materials Project"}, "values": {"is_altermagnet": true, "largest_spin_moment_within_a_sphere_μB": 0.75, "wave_type": "d", "mean_splitting_in_the_top_1_eV_of_filled_states_eV": 0.037, "mean_splitting_in_the_bottom_1_eV_of_empty_states_eV": 0.023, "largest_splitting_in_those_filled_states_eV": 0.216, "is_clearly_below_other_sorts_of_order": false, "best_other_order_less_best_altermagnet_meV_per_magnetic_atom": 0.0}, "ground_state": {"method": "r²SCAN+U", "program": "dft", "energy_above_hull_meV_per_atom": 0, "magnetic_order": "antiferromagnetic", "kind_of_order_is_decided_in_this_method": false}, "notes_on_the_results": {"notes": ["In the calculated order, spins are opposed in all of the Cu–Cu pairs at 3.08 Å and in all at 4.40 Å. The real crystal's pattern can be another.", "It is an altermagnet, of d-wave type. No translation or inversion takes one spin's atoms to the other's, but a twofold rotation does. So the two spins' bands are split, with a sign that changes across two surfaces through Γ. Of the orders that were searched, the best that isn't an altermagnet lies within 0.5 meV per Cu of it, which is too close to rank. That compares the best order of each sort on the structure and k-points of the search's rougher runs, and so leaves out what each gains by relaxing. An order that alternates from cell to cell is no altermagnet. For each of the 5 distinct ways to double the cell, the one that is most like this order was also run, with no atom moved from this order's own relaxed structure. The lowest of those, which alternates across the (001) planes, lies within 0.5 meV per Cu of it, which is too close to rank. The energy that is given for the best other order counts the lowest of the doubled cells too.", "The splittings leave out spin–orbit coupling, and are between each band and the same band of the other spin at its k-point. A mean splitting is over a mesh of 1,009 k-points that is skewed to keep off the planes where symmetry allows no splitting. The largest splitting found in the top 1 eV of the filled states is 0.22 eV, between −0.70 and −0.48 eV from the valence top, at a point near k = (0.32, 0.48, 0). Bands are paired in order of energy, which understates a splitting where they cross. Here k is in the reciprocal axes of the conventional cell.", "The remaining notes are on the crystal's structure and ground state.", "The magnetic order is undecided, since the lowest states are too close to rank with confidence.", "The gap depends on the order: in r²SCAN+U and on the same k-points, another state, with a net moment of 2.0 μB per formula unit, has a gap that is 0.26 eV narrower."]}, "run_times": {"this_property": ["r²SCAN+U single point with band energies (18 atoms, 245 k-points, bands at 504 k-points, spin-polarised): 72 s on 16 vCPUs (Intel Xeon).", "r²SCAN+U single point, 6 runs (spin-polarised): from 19 s (18 atoms, 128 k-points) to 52 s (36 atoms, 64 k-points) on 16 vCPUs (Intel Xeon), summing to 3.1 min.", "Together these used 69 vCPU-minutes."]}}